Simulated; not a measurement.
{"formula": "ZrTi2Al2", "space_group": "P4/mbm", "property": "magnetic ordering temperature, exchange couplings and magnons", "method": {"name": "r²SCAN linear response, with a classical Monte Carlo", "program": "The DFT code and UppASD 6.0.2"}, "notes": ["The spins are turned slightly, with all the electrons free to relax, and the energy is mapped on E = −Σ J e·e over pairs of unit vectors, so a positive J favours parallel spins.", "The model leaves out anisotropy, which can hold a collinear order against a small gain.", "The Curie–Weiss temperature is much rougher than an ordering temperature, and can have the wrong sign where couplings compete.", "A coupling's neighbours are the number of such pairs that an atom of its first site has, on average.", "The remaining notes are on the crystal's structure and ground state.", "r²SCAN can give a metal moments that are too large, or that the real one lacks, and can choose the wrong order."], "caution": "Some of these results are doubtful; see the notes after them.", "structure": {"cell": {"a": 7.496, "c": 3.207}, "sites": [["Zr", "2a", 0, 0, 0], ["Ti", "4h", 0.1751, 0.6751, 0.5], ["Al", "4g", 0.3783, 0.8783, 0]], "relaxed_in": "r²SCAN", "starting_structure": "a calculated one from the Alexandria database"}, "values": {"neel_temperature_K": null, "mean_field_temperature_K": null, "curie_weiss_temperature_K": -78, "model_keeps_the_order": false, "magnon_bandwidth_meV": null, "mean_spins_with_what_they_induce_μB": {"Ti": 1.63}, "chief_couplings": [{"pair": "Ti–Ti", "distance_Å": 3.21, "neighbours": 2, "spins": "opposed", "J_meV": -50.2}, {"pair": "Ti–Ti", "distance_Å": 3.71, "neighbours": 1, "spins": "parallel", "J_meV": -21.3}, {"pair": "Ti–Ti", "distance_Å": 3.91, "neighbours": 4, "spins": "opposed", "J_meV": -15.8}, {"pair": "Ti–Ti", "distance_Å": 4.91, "neighbours": 2, "spins": "opposed", "J_meV": 13.3}, {"pair": "Ti–Ti", "distance_Å": 5.06, "neighbours": 8, "spins": "parallel", "J_meV": 11.2}, {"pair": "Ti–Ti", "distance_Å": 6.41, "neighbours": 2, "spins": "parallel", "J_meV": 8.5}]}, "ground_state": {"method": "r²SCAN", "program": "dft", "energy_above_hull_meV_per_atom": 60, "magnetic_order": "antiferromagnetic"}, "notes_on_the_results": {"notes": ["The state that began with all its spins parallel has moments of quite other sizes, and lies 37 meV per spin above this order in r²SCAN, which is far less than in the model. So its spins don't follow the model, and none of these values can be relied on.", "In this calculation it is a metal.", "All of one atom's couplings add up to: Ti +206 meV. In such a sum each counts as positive where it favours this order. The model fades them out between 12 and 24 Å, and each sum is of the faded ones, though the chief couplings are given whole. In the model, parallel spins lie 113 meV per spin above this order, with the structure held.", "Cooled in UppASD, the model ends in a spiral or canted state, 5.0 meV per spin below this order. That gain is 4.7% of the cooled state's energy. In that state the Ti–Ti pairs at 4.91 Å that are opposed in this order have a mean cosine of −0.11, and the Ti–Ti pairs at 5.06 Å that are parallel in this order have a mean cosine of +0.74.", "In a classical Monte Carlo (UppASD) the cooled state orders at 428 K, against 839 K in mean field. Since that state isn't the collinear order that was calculated, neither of its temperatures is given as a value. Couplings from small turns may not hold so far from the calculated order, so they suggest only that turning some spins would lower it.", "The response is on a k-mesh of 250 points, with a smearing of 0.1 eV.", "A metal's distant couplings converge slowly. In our test on 142 metals of up to 16 atoms, by the force theorem, a k-mesh 1.5 times as fine, with the couplings faded out by 36 Å, changed the mean-field temperature by a median 1%. It changed those stiffnesses and magnon speeds that we would give as values by a median 3%, and one in ten by over 14%, and it reversed the order's stability against small turns in 9 of the metals."]}, "run_times": {"this_property": ["r²SCAN single point (20 atoms, 48 k-points, spin-polarised, light settings): 30 s on 4 vCPUs (Intel Xeon).", "r²SCAN single point with exchange couplings (20 atoms, 250 k-points, spin-polarised): 18 min on 16 vCPUs (Intel Xeon).", "UppASD, classical Heisenberg Monte Carlo temperature scan with the model's ground state (8 spins and 5,184 couplings per cell, supercells of some thousands of spins): 3.9 min on 4 vCPUs (AMD EPYC).", "Together these used 5.1 vCPU-hours."]}}